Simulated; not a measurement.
{"formula": "NiSiP2", "space_group": "P-4m2", "property": "relaxed structure and formation energy", "method": {"name": "r²SCAN", "program": "dft", "known_error": "On compounds other than oxides and halides in our tests, it missed measured formation enthalpies by 0.06 eV per atom and volumes by 1.6% on average. Its competing phases and elements may have used any of our builds. Put on one zero, their energies agreed within 0.13 meV per atom in nine of ten, but about one magnetic run in fifty ended in another state."}, "notes": ["A learned potential took the relaxation's first steps, and DFT finished it. No distortion of lower symmetry was looked for, except any that an order of spins or orbitals brings, so the crystal may be unstable against one.", "The hull is built from a list of measured and predicted phases of these elements, in the same method. Most of those were relaxed by a learned potential and then loosely by DFT, which in a few left the potential's cell as it was.", "In our tests the cohesive energies of 22 transition metals missed by 0.4 eV per atom on average, and a compound carries its elements' errors in proportion.", "The states at the Fermi level are averaged over about 0.1 eV.", "The formation energy is relative to ferromagnetic fcc Ni, diamond Si and black P (measured enthalpies usually start from red P or else from white P, which lies higher).", "Our list of phases has no other structure of this formula, so none was compared."], "values": {"formation_energy_eV_per_atom": -0.316, "energy_above_hull_meV_per_atom": 56, "cohesive_energy_eV_per_atom": 4.34, "band_gap_eV": 0.0, "states_at_fermi_level_per_eV_per_atom": 0.4, "unenhanced_sommerfeld_coefficient_mJ_per_K2_per_mol_of_atoms": 0.93, "density_g_per_cm3": 3.7, "volume_Å3_per_atom": 16.69, "magnetic_order": "none", "dimensions_of_bonding": 3, "is_polar": false, "nearest_neighbours_Å": {"Ni–P": 2.19, "Si–P": 2.25}, "neighbours": {"Ni": "4 P at 2.19 Å [NiP₄ tetrahedron, angles 105 to 112°]", "Si": "4 P at 2.25 Å [SiP₄ tetrahedron, angles 101 to 114°]", "P": "2 Ni at 2.19 Å and 2 Si at 2.25 Å"}, "shortest_distances_of_other_pairs_Å": {"Ni–Ni": 3.48, "Si–Si": 3.48, "Ni–Si": 3.69}, "lowest_mixture_of_other_formulas": [{"formula": "NiSi3P4", "space_group": "I-42m", "share_of_atoms": 0.5, "formation_energy_eV_per_atom": -0.297, "structure_is_from": "the Materials Project"}, {"formula": "NiP2", "space_group": "Pnnm", "share_of_atoms": 0.375, "formation_energy_eV_per_atom": -0.436, "structure_is_by_analogy": true}, {"formula": "NiSi", "space_group": "Pnma", "share_of_atoms": 0.125, "formation_energy_eV_per_atom": -0.475, "structure_is_from": "the Materials Project"}], "energy_above_that_mixture_meV_per_atom": 56}, "structure": {"cell": {"a": 3.482, "c": 5.508}, "sites": [["Ni", "1a", 0, 0, 0], ["Si", "1c", 0.5, 0.5, 0.5], ["P", "2g", 0, 0.5, 0.2413]], "relaxed_in": "r²SCAN", "before_relaxation": {"source": "a calculated one from the Alexandria database", "space_group": "P-4m2", "cell": {"a": 3.515, "c": 5.513}, "sites": [["Ni", "1a", 0, 0, 0], ["Si", "1c", 0.5, 0.5, 0.5], ["P", "2g", 0, 0.5, 0.2408]]}}, "notes_on_the_results": {"notes": ["Through its 4 P, Ni shares corners with 4 Ni (Ni–P–Ni 105°) and 8 Si. Through its 4 P, Si shares corners with 8 Ni and 4 Si (Si–P–Si 101°).", "The NiP₂ in the mixture lies 20 meV per atom below a measured form, which is in space group C2/c (COD 1526196).", "The relaxed crystal is itself among the listed phases, one from Alexandria.", "No lower state came from starting with parallel or opposed spins."]}, "run_times": {"relaxation_and_ground_state": ["The learned potential PET-OMat, first guess at the structure, which DFT may not use (4 atoms): 12 s on 4 vCPUs (AMD EPYC).", "r²SCAN single point, 11 runs: from 8 s (4 atoms, 490 k-points, light settings) to 16 s (8 atoms, 256 k-points, spin-polarised, light settings) on 4 vCPUs (Intel Xeon), summing to 2.0 min.", "r²SCAN relaxation (4 atoms, 576 k-points, 5 steps): 17 s on 4 vCPUs (Intel Xeon).", "r²SCAN relaxation (4 atoms, 3,150 k-points, 5 steps): 14 s on 16 vCPUs (Intel Xeon).", "r²SCAN single point with band energies (4 atoms, 640 k-points, bands at 298 k-points): 20 s on 4 vCPUs (Intel Xeon).", "Together these used 15 vCPU-minutes."]}}